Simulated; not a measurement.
{"formula": "LaIrF7", "space_group": "P2_1/c", "property": "Mössbauer parameters", "of": {"nucleus": "193Ir"}, "method": {"name": "r²SCAN", "program": "dft", "known_error": "These runs use the DFT code's usual PAW data, as the ground state did."}, "notes": ["The hyperfine field rests on the calculated magnetic order, leaves out its orbital and dipolar parts, which can be as large, and isn't given as a value. It has hardly been tested at this nucleus, and may be several times off.", "Spin–orbit coupling is left out, which can move the gradients at and beside Ir. In our tests it moved some heavy elements' by next to nothing, and Bi's in Bi₂Se₃ by over half.", "The gradients are those of the magnetic state, whose order, uneven filling of the orbitals or slight distortion can give a site a gradient or an asymmetry that the structure's symmetry forbids.", "The gradient at Ir depends on how its open d shell is filled, which spin–orbit coupling, left out here, can change. In our tests on four salts of Fe with nearly degenerate d orbitals, the splittings were mostly 1.6 to 3 times too large.", "The remaining notes are on the crystal's structure and ground state.", "The magnetic orders were compared without spin–orbit coupling, which is strong on Ir, and can change which is lowest.", "r²SCAN can choose the wrong magnetic order, or give one to a crystal that really has none."], "caution": "The crystal's structure or ground state is in some doubt; see the notes after the results.", "values": {"sites": {"Ir": {"isomer_shift_mm_per_s": -1.79, "quadrupole_splitting_mm_per_s": -6.72, "Vzz_1e21_V_per_m2": -43.6, "asymmetry": 0.04, "Vzz_axis": "towards a neighbouring F", "contact_hyperfine_field_T": null}}}, "structure": {"cell": {"a": 9.299, "b": 5.6, "c": 12.555, "beta": 118.55}, "sites": [["La", "4e", 0.1906, 0.2463, 0.2663], ["Ir", "4e", 0.2725, 0.7454, 0.0429], ["F", "4e", 0.0379, 0.7424, 0.9513], ["F", "4e", 0.0395, 0.6046, 0.7323], ["F", "4e", 0.2575, 0.5566, 0.1699], ["F", "4e", 0.2683, 0.0301, 0.1267], ["F", "4e", 0.2901, 0.5617, 0.4178], ["F", "4e", 0.2814, 0.0433, 0.4625], ["F", "4e", 0.4927, 0.2342, 0.3639]], "relaxed_in": "r²SCAN", "starting_structure": "a guess, made by putting other elements into another crystal's structure, and relaxing or resizing it with learned potentials"}, "ground_state": {"method": "r²SCAN", "program": "dft", "energy_above_hull_meV_per_atom": 0, "magnetic_order": "antiferromagnetic", "kind_of_order_is_decided_in_this_method": false}, "notes_on_the_results": {"notes": ["The parameters are for atoms at rest. Velocities are for the γ ray of 73 keV. The splitting has the sign of eQVzz, for the ground level's tabulated quadrupole moment Q of +751 mb (Stone, IAEA, INDC(NDS)-0833, 2021).", "At Ir the calculation gives a contact hyperfine field of size 48.0 T.", "By Löwdin's projections in the DFT code, Ir's d orbitals hold 6.68 electrons, and dxy + dx²−y² − (dxz + dyz)/2 − dz² is −0.66, with z along the axis of Vzz. These counts move charge from anions to cations, so they compare only between sites with like neighbours, and to about 0.03 electron. A positive imbalance makes Vzz more positive, but uneven p orbitals, which aren't counted, often outweigh it.", "The isomer shift is against Ir metal, from the density at the nucleus by a straight line that is fitted to the measured shifts of 7 sites. So few sites make the known error itself unsure, and five of them are complex ions, which we calculated in salts of our own choice.", "The remaining notes are on the crystal's structure and ground state.", "The magnetic order is undecided, since the lowest states are too close to rank with confidence.", "The gap depends on the order: in r²SCAN and on the same k-points, another state, with a net moment of 0.5 μB per formula unit, has a gap that is 0.11 eV narrower.", "Without a U, the gap in r²SCAN of a compound with moments on an open d shell can be several times too narrow.", "We don't give the band gap with spin–orbit coupling, which is in doubt."]}, "run_times": {"this_property": ["r²SCAN single point with electric field gradients (36 atoms, 72 k-points, spin-polarised): 2.4 min on 16 vCPUs (Intel Xeon).", "r²SCAN single point (36 atoms, 72 k-points, spin-polarised): 2.4 min on 16 vCPUs (AMD EPYC).", "Together these used 75 vCPU-minutes."]}}